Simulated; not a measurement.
{"step": "BH* → B* + H*", "covered_by": "F*, 14 in the cell, or 13.9 a nm²", "face": "Rh(111)", "about": "Part of a network of reactions for the thermal atomic layer deposition of Rh on itself. The slab was cut from the crystal at rev-vdW-DF2's lattice (a = 3.811 Å), and is 6.6 Å thick, with its lowest 50% of atoms held. In rev-vdW-DF2's tests of this slab with Cl, CO and an adatom, a finer k-mesh than the energies' moved an energy of adsorption by up to 0.01 eV (0.6%), a wider cell (where the site was the same) by 0.04 eV (2.1%), and more held layers by 0.06 eV (3.0%), where the percentages are of those energies' mean size. The clean slab has no moment in rev-vdW-DF2, but r²SCAN+rVV10 has a magnetic state that is 3 meV an atom lower, which isn't used.", "method": "Plane-wave PAW DFT in our DFT code. rev-vdW-DF2 made the structures and vibrations, from starts that learned potentials proposed, and r²SCAN+rVV10, optB88-vdW and RPBE are single points on those structures. optB88-vdW is close kin to rev-vdW-DF2, so their agreement shows little. RPBE has no dispersion, so it binds large fragments too weakly, to the slab and to each other. A star marks what is adsorbed. Energies are electronic, with no zero-point energy unless they say so. PET-MAD ran with D3 dispersion. The slab is Rh64, with its lowest 32 atoms held, in a cell of 1.01 nm² by 22.5 Å, with a dipole correction. Its k-mesh is 2×2 shifted for structures and 3×3 shifted for energies, which are extrapolated from a Gaussian smearing of 0.2 eV. Each energy had a search for lower electronic states. rev-vdW-DF2's also tested for a magnet, and the other methods have spin only where it found one. In a bond or a structure the slab's atoms are marked (s) and the layer's (l), and z is from the slab's highest atom under the layer alone. Atoms count as bonded within 1.22 times the sum of their covalent radii plus 0.1 Å, and hollows of different stacking aren't told apart. Wavenumbers are with the slab held still, so by the reduced mass the stretch of a bond to one of its atoms is too low, by up to about half where that atom is much the lighter. The layer is held still too, so the stretch of a heavy atom's bond to one of its light atoms can be several times too low. The layer's copies are spectators, and whatever the equation names is added to them. Every structure has that same count, which stay whole on the slab but are arranged anew, and its energy is taken against the layer alone, as its own search arranged it, which needn't be the lowest way. What is added can squeeze the spectators into the rest of a small cell, which can cost more than on a wide face at this coverage. Only a metal atom that is added, bare or in a complex, may bond to spectators, and not if one of its ligands is their like. Any other bond to one counts as another species, and so as another step. Whether such a layer would form, or last at a process's temperature, isn't tested here. Each reactant and product is at its lowest found, in a cell of its own with the whole layer.", "the_layer_alone_in_rev-vdW-DF2": {"copies_by_their_bonds": {"F to 1 Rh": 5, "F to 2 Rh": 5, "F to 3 Rh": 4}}, "search": "The learned potential PET-MAD began 18 scans and 40 guesses with the bonds half made, tried tops in 64 further arrangements of the spectators, and refined the lowest. DFT tried 1 of its lowest paths, and a lower one may exist. Moves between sites, of the spectators too, are taken to be faster than the step.", "known_errors": ["Against 15 barriers of small molecules on Ru, Rh, Ir and NiAl, derived from measurements (three are those of functionals that match molecular beams, one of them RPBE), the mean absolute error was 0.41 eV (46% of the mean size) in rev-vdW-DF2, 0.50 (55%) in r²SCAN+rVV10, 0.35 (39%) in optB88-vdW and 0.16 (18%) in RPBE. On average rev-vdW-DF2 put the 7 from the gas 0.56 eV (77%) too low, the 5 splittings on the surface 0.29 eV (31%) too low and the 3 recombinations 0.28 eV (22%) too high. In rev-vdW-DF2, 29 differences between them of over 0.2 eV (0.87 on average) were 58% off, and 86% had the right sign. So rev-vdW-DF2 missed our pass mark (0.2 eV and 25%, with differences under 50% off and 85% right in sign). RPBE met it. Trends between faces are barely tested. No measured case had a halogen, a precursor or a large ligand, or was on Mo or a silicide.", "That check is of clean faces. Among spectators only two values were checked, water's binding among O on Ru and CO's barrier to burning among O on Rh (with 0.44 of a layer, against the measured 0.5), and the mean absolute error was 0.18 eV (20% of the mean size) in rev-vdW-DF2, 0.33 (37%) in r²SCAN+rVV10, 0.18 (21%) in optB88-vdW and 0.27 (30%) in RPBE. These are too few for a pass.", "A lower arrangement may exist. A fragment that is no step's reactant has seldom had such a start.", "Of 161 random states and tops on covered faces, a search twice as long from another seed found one lower by over 0.1 eV for 29 (18%), by 1.12 eV at most, and only a higher one for 25. It found one for 1 of the 2 that had none.", "In 14 random cases with no spin in the narrower cells, VASP's r²SCAN+rVV10 gave the saddles' heights over their two ends within 0.008 eV of this program's on average (1.0% of their mean size), and 0.04 eV at worst."], "outcome": "On the lowest proposed path DFT couldn't converge this step's saddle, so the barrier is only an estimate, which may be too high or too low. The top is no stationary point: DFT relaxed it with its reacting coordinates held where PET-MAD's path was highest, and with springs on any other bond within the adsorbate that was about to part. ", "top_above_the_reactants_eV": {"clean": {"rev-vdW-DF2": 0.49, "r²SCAN+rVV10": 0.39, "optB88-vdW": 0.57, "RPBE": 0.6}}, "top_above_the_products_eV": {"clean": {"rev-vdW-DF2": 0.34, "r²SCAN+rVV10": 0.37, "optB88-vdW": 0.33, "RPBE": 0.33}}, "reaction_energy_eV": {"covered": {"rev-vdW-DF2": 1.47, "r²SCAN+rVV10": 1.65, "optB88-vdW": 1.63, "RPBE": 1.39, "range": "0.26 eV, 17% of their mean size (0.18 eV without RPBE)", "signs": "agree"}, "clean": {"rev-vdW-DF2": 0.15, "r²SCAN+rVV10": 0.03, "optB88-vdW": 0.24, "RPBE": 0.28}}, "in_rev-vdW-DF2": {"apart": {"BH*": "B to 3 Rh", "B*": "B to 3 Rh", "H*": "H to 4 Rh"}, "at_the_top": {"bonds_to_the_slab_Å": {"B1–Rh(s)": [1.94, 1.96, 1.96], "H2–Rh(s)": [1.62]}, "bader_charge_e": 0.65, "bader_charges_e": {"B1": 0.61, "H2": 0.03}, "work_function_eV": {"the_layer_alone": 8.38, "with_it": 7.87}, "wavenumbers_cm-1": "604i 470 482 512 544 1753", "to_the_nearest_spectators_Å": ["B1–F(l) 2.50", "B1–F(l) 2.72", "H2–F(l) 2.78"], "structure_Å": "B1 0.00 0.00 1.10; H2 0.98 -1.50 1.36; Rh(s) 0.02 -1.65 0.05; Rh(s) -1.43 0.70 0.00; Rh(s) 1.40 0.73 -0.05; F(l) -1.52 -1.92 1.60; F(l) 2.61 0.59 1.61; F(l) -0.03 -4.09 1.55"}}, "doubts": ["Some of these results are doubtful; see the notes after them."], "notes_on_the_results": {"doubts": ["In rev-vdW-DF2 1 of 3 starts of BH* didn't stay as they were. The lowest of those bonded to a spectator, or changed or pushed off one, 4.79 eV below the given state, which may be short-lived.", "H* has an atom of H sunk below the slab's outer ones, and lies 0.04 eV in rev-vdW-DF2 under its lowest pose without that. Sites under a face weren't sought, so another face's or fragment's may have been missed."]}, "run_times": ["a search for a fragment's layers with the learned potential PET-MAD (88 atoms): 1,709 s on 16 vCPUs (AMD EPYC).", "anneals by molecular dynamics, and relaxations with a learned potential, and not DFT (78 atoms): 141 s on one shared H100.", "relaxations with a learned potential, and not DFT (78 atoms): 2 s on one shared H100.", "rev-vdW-DF2 relaxation of a slab in our DFT code, 4 runs (78 atoms): 59 to 111 s each on 16 vCPUs (AMD EPYC).", "rev-vdW-DF2 single point on a slab in our DFT code, with a search for lower electronic states, 3 runs (78 to 80 atoms): 27 to 577 s each on 16 vCPUs (AMD EPYC, Intel Xeon).", "a search for a fragment's poses with the learned potential PET-MAD (66 atoms): 130 s on 16 vCPUs (AMD EPYC).", "a search for a step's saddles with the learned potential PET-MAD, 2 runs (66 to 80 atoms): 410 to 1,092 s each on 16 vCPUs (AMD EPYC, Intel Xeon).", "a search for a fragment's poses among spectators with the learned potential PET-MAD (80 atoms): 501 s on 16 vCPUs (AMD EPYC).", "rev-vdW-DF2 search for a saddle and its ends in our DFT code, with the learned potential PET-MAD choosing the steps (80 atoms): 1,887 s on 16 vCPUs (AMD EPYC).", "r²SCAN+rVV10 single point on a slab in our DFT code, with a search for lower electronic states, 2 runs (78 to 80 atoms): 136 to 286 s each on 16 vCPUs (AMD EPYC, Intel Xeon).", "optB88-vdW single point on a slab in our DFT code, with a search for lower electronic states, 2 runs (78 to 80 atoms): 42 to 52 s each on 16 vCPUs (AMD EPYC).", "RPBE single point on a slab in our DFT code, with a search for lower electronic states, 2 runs (78 to 80 atoms): 30 to 68 s each on 16 vCPUs (AMD EPYC, Intel Xeon).", "rev-vdW-DF2 force constants of an adsorbate by finite differences in our DFT code (80 atoms): 258 s on 16 vCPUs (AMD EPYC)."]}